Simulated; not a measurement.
{"property": "core-level binding energies and their shifts (XPS)", "surface": "bare Ge(100), with buckled dimers (p(2×2))", "species": "What this step leaves on the surface.", "step": "Further dissociation, on bare Ge(100), with buckled dimers (p(2×2)): first MoO₂Cl₂ dissociates at its bond to Cl; and in this step the fragment gives Cl to the face", "equation": "MoO₂Cl* → MoO₂* + Cl*", "notation": "A star marks what is bound to the surface.", "molecules": ["MoO₂Cl₂, dichlorodioxomolybdenum"], "structure_from": "r²SCAN+rVV10 in our DFT code relaxed it, after a search with a learned potential. In that functional the step's energy is +0.59 eV, where a negative one is downhill. That doesn't show that the step occurs, and the product may have lower forms.", "series": ["Core levels after a step on several surfaces: first MoO₂Cl₂ dissociates at its bond to Cl; and in this step the fragment gives Cl to the face, changing the surface", "Core levels after a step on bare Ge(100), with buckled dimers (p(2×2)): MoO₂Cl₂ loses one Cl after another, the first as it arrives from the gas, changing the number of ligands already lost"], "slab": "The slab was cut from the bulk crystal, with 7 atomic layers and an H-capped back. The lowest 2 layers and their H are held. Here its cell has 56 Ge, 16 H, Mo, 2 O and 2 Cl in all, on 1.28 nm², which makes 0.78 of the added species per nm². The p(2×2) buckling stands in for the real face's closely related c(4×2).", "definition": "A binding energy is the energy that takes one electron out of that atom's core shell, with the other electrons relaxed and the nuclei held, as in the main line of an X-ray photoelectron spectrum (XPS). It counts from the clean face's vacuum level, with the substrate's own lines held where they are on the clean face, as spectra are aligned in practice. A measured spectrum counts from the sample's Fermi level, and so lies several eV lower, so it's the distances between the lines here, the substrate's included, that compare with one. A shift is this line less the other, so that a positive one is a higher binding energy. Its initial-state part is the change in the depth of the shell's Kohn–Sham level without a hole, and its final-state part is the rest, which is negative where the hole is better screened. Satellites, multiplets and vibrations are left out.", "method": "Plane-wave PAW DFT in VASP 6.6.1, in r²SCAN, HSE06 and PBEsol, all on that one structure, with a cutoff of 450 eV, real-space projectors, Gaussian smearing of 0.05 eV, a shifted 2×2 mesh, and the Coulomb kernel cut off across the vacuum. The PAW files are Ge_d, H, Mo_sv, O and Cl_GW. Each energy is the difference of two self-consistent total energies, with and without the hole (ΔSCF). The hole is spherical and has no spin, and the rest of the core is frozen. The runs have no spin. The electron leaves the slab. Our own classical correction turns the thin slab, with a hole in every cell, into a thick solid with one hole. It treats the hole as a charge in a layered dielectric (after Komsa and Pasquarello, Phys. Rev. Lett. 110, 095505, 2013), whose permittivity is the slab's own answer to a field in r²SCAN. With a hole the bands' fillings are held, with few or no empty bands, so VASP's warnings of too few bands and of their order are expected. The energy is minimised until a step gains under 3 meV, or for at most 16 steps (twice, if those still gain over 30), in PBEsol from the ground state's orbitals, and then in each other functional from the last one's. That aims at the state which grows out of the ground state, though where the hole pulls an empty level down, electrons can drift into it. Ge's 3d shell is in the valence, so a hole in its 3p shell stands in for one in 3d. HSE06 took one point of that mesh, plus r²SCAN's change from there to the whole mesh. Charges are Bader's, from critic2, and count the hole's own. They're only a rough guide to a shift, since a hole makes its atom's basin swell, and the border between two atoms of one element moves easily. So a species' gain of Bader electrons overstates what the hole draws from the slab, most of all where its atom is bonded to the surface. A bond here is a distance within about 0.4 Å of the sum of two covalent radii.", "scale": "", "known_errors": "Our lab check was on bare and ended faces of Si, Ge, diamond and SiC, small organic molecules on Si and Ge, and bare III–V faces. r²SCAN missed 31 measured shifts between two lines of one element in one sample by 0.12 eV on average, or 25% of their mean size (HSE06 by 0.12 eV and PBEsol by 0.14 eV), and by 0.6 at most, and had the right sign in 24 of the 25 of 0.2 eV or more. It missed 6 distances between lines of unlike elements by 0.17 eV on average, or 0.06% (HSE06 by 0.16 eV and PBEsol by 0.24 eV), and by 0.3 at most. In a change of those from one species or surface to another it missed by 0.23 eV, or 25% of the changes' mean size. That met our own marks. It had no case like this one, with such a species on this sort of substrate, so these values' errors may be larger. A transition metal's own line in a compound is less sure: r²SCAN missed 6 measured shifts of Ti, Cr, Fe and Co between gases by 0.45 eV on average, or 18% (HSE06 by 0.30 eV). The scale of Mo is set in a metallic crystal, and carries over to other materials less well. On such scales r²SCAN's binding energies of gases were off from measurements by -0.1 to +0.1 eV for Sn, -1.2 to -0.3 eV for Ti, -1.1 to -0.3 eV for Cr, +0.3 to +0.4 eV for Fe and +0.2 to +0.9 eV for Co (at most 0.3%), and no other element was tested. A distance between such a line and another element's has that error too, and shifts between like compounds should be surer. On the molecules by which we chose the PAW files, r²SCAN's shifts differed on average from those of all-electron PySCF, whose whole core relaxes, by 0.17 eV for Mo (3%; 4 molecules; 0.04 eV in the final-state part alone), 0.09 eV for Cl (3%; 7 molecules; 0.03 eV in the final-state part alone), 0.03 eV for O (2%; 8 molecules; 0.05 eV in the final-state part alone) and 0.04 eV for Ge (1%; 5 molecules; 0.10 eV in the final-state part alone). In tests on a few insulators and semiconductors, a line moved by 0.03 eV on average and 0.16 at most with the holes twice as far apart, at the same coverage (21 holes, in PBEsol); by 0.03 eV on average and 0.10 at most with a thicker slab (9 holes, in PBEsol); by 0.01 eV on average and 0.08 at most with a finer k-mesh (15 holes, in PBEsol); by 0.03 eV on average and 0.13 at most with a cutoff of 600 eV and exact projectors (9 holes, in r²SCAN). No shift of a surface species from a free molecule was checked against measurements, and such a one also has the error of the face's vacuum level. The lines are for this coverage, and include the field of the species in the other cells. In three PBEsol tests outside metals, a quarter of the coverage moved a line by 0.14 to 0.37 eV, or 14 to 27% of the species' change to the vacuum level. A line also depends on its structure: bonds 0.02 Å shorter moved one molecule's Hf 4f by 0.22 eV.", "substrate": {"about": "Its own lines are of a hole on one atom near the clean slab's middle, which is only 4 Å under its outermost atoms, moved by their initial-state shifts to the mean of that element's atoms there.", "binding_energy_eV": {"Ge 3d5/2": {"r²SCAN": 33.8, "HSE06": 33.82, "PBEsol": 33.82}}, "standard_deviation_of_those_atoms'_levels_in_r²SCAN_eV": {"Ge": 0.07}, "electronic_permittivity_in_the_slab's_middle_in_r²SCAN": 16.1, "change_of_the_vacuum_level_from_the_clean_face's_in_r²SCAN_eV": 0.61}, "lines": [{"line": "Mo 3d5/2", "atom": "Mo1", "which_is": "Mo in MoO2, bonded to 2 O, and to 2 Ge of the surface", "atoms_like_it_with_itself": 1, "bond_lengths_ang": {"O": [1.69, 1.88], "surface Ge": [2.43, 2.55]}, "height_over_the_clean_face's_outermost_heavy_atom_ang": 0.6, "doubt": "Its energy was slow to settle, probably as electrons drifted into a level that the hole pulls down. So every functional's value may include some or all of that transfer, and a measured line may be split, or lie higher. ", "binding_energy_eV": {"r²SCAN": 233.67, "HSE06": 233.91, "PBEsol": 233.4}, "shifts": [{"from": "free MoO2Cl2's Mo bonded to 2 O and 2 Cl", "eV": {"r²SCAN": -5.94, "HSE06": -6.36, "PBEsol": -5.74}, "initial-state_part_in_r²SCAN_eV": -2.68, "final-state_part_in_r²SCAN_eV": -3.26}], "in_r²SCAN": {"bader_charge_without_and_with_the_hole_e": [1.5, 1.18], "species'_gain_of_bader_electrons_with_the_hole": 0.93, "correction_for_the_hole's_images_already_included_eV": 2.17}}, {"line": "Cl 2p3/2", "atom": "Cl2", "which_is": "Cl, bonded to Ge of the surface", "atoms_like_it_with_itself": 2, "bond_lengths_ang": {"surface Ge": [2.18]}, "height_over_the_clean_face's_outermost_heavy_atom_ang": 1.5, "binding_energy_eV": {"r²SCAN": 203.08, "HSE06": 203.03, "PBEsol": 203.05}, "shifts": [{"from": "free MoO2Cl2's Cl bonded to Mo", "eV": {"r²SCAN": -3.47, "HSE06": -3.56, "PBEsol": -3.52}, "initial-state_part_in_r²SCAN_eV": -1.5, "final-state_part_in_r²SCAN_eV": -1.97}], "in_r²SCAN": {"bader_charge_without_and_with_the_hole_e": [-0.55, 0.08], "species'_gain_of_bader_electrons_with_the_hole": 0.28, "range_of_the_like_atoms'_initial-state_shifts_from_this_one_eV": [0.0, 0.09], "correction_for_the_hole's_images_already_included_eV": 2.45}}, {"line": "O 1s", "atom": "O3", "which_is": "O in MoO2, bonded to Mo, and to Ge of the surface", "atoms_like_it_with_itself": 1, "bond_lengths_ang": {"Mo": [1.88], "surface Ge": [1.87]}, "height_over_the_clean_face's_outermost_heavy_atom_ang": 1.0, "binding_energy_eV": {"r²SCAN": 534.77, "HSE06": 534.62, "PBEsol": 534.89}, "shifts": [{"from": "free MoO2Cl2's O bonded to Mo", "eV": {"r²SCAN": -3.62, "HSE06": -3.82, "PBEsol": -3.58}, "initial-state_part_in_r²SCAN_eV": -1.31, "final-state_part_in_r²SCAN_eV": -2.31}], "in_r²SCAN": {"bader_charge_without_and_with_the_hole_e": [-1.11, -0.72], "species'_gain_of_bader_electrons_with_the_hole": 0.56, "correction_for_the_hole's_images_already_included_eV": 2.27}}, {"line": "O 1s", "atom": "O4", "which_is": "O in MoO2, bonded to Mo", "atoms_like_it_with_itself": 1, "bond_lengths_ang": {"Mo": [1.69]}, "height_over_the_clean_face's_outermost_heavy_atom_ang": 0.6, "doubt": "Its energy was slow to settle, probably as electrons drifted into a level that the hole pulls down. So every functional's value may include some or all of that transfer, and a measured line may be split, or lie higher. ", "binding_energy_eV": {"r²SCAN": 534.84, "HSE06": 534.68, "PBEsol": 534.97}, "shifts": [{"from": "free MoO2Cl2's O bonded to Mo", "eV": {"r²SCAN": -3.55, "HSE06": -3.76, "PBEsol": -3.49}, "initial-state_part_in_r²SCAN_eV": -1.11, "final-state_part_in_r²SCAN_eV": -2.44}], "in_r²SCAN": {"bader_charge_without_and_with_the_hole_e": [-0.87, -0.6], "species'_gain_of_bader_electrons_with_the_hole": 0.63, "correction_for_the_hole's_images_already_included_eV": 2.28}}, {"line": "Ge 3d5/2", "atom": "Ge5", "which_is": "surface Ge bonded to 3 Ge, and to Mo of the species", "atoms_like_it_with_itself": 1, "bond_lengths_ang": {"Ge": [2.43, 2.45, 2.45], "species Mo": [2.55]}, "height_over_the_clean_face's_outermost_heavy_atom_ang": -1.8, "binding_energy_eV": {"r²SCAN": 33.52, "HSE06": 33.55, "PBEsol": 33.58}, "shifts": [{"from": "the substrate's own line", "eV": {"r²SCAN": -0.28, "HSE06": -0.27, "PBEsol": -0.24}, "initial-state_part_in_r²SCAN_eV": -0.27, "final-state_part_in_r²SCAN_eV": -0.01}], "in_r²SCAN": {"bader_charge_without_and_with_the_hole_e": [-0.12, -0.45], "correction_for_the_hole's_images_already_included_eV": 2.16}}, {"line": "Ge 3d5/2", "atom": "Ge6", "which_is": "surface Ge bonded to 3 Ge, and to O of the species", "atoms_like_it_with_itself": 1, "bond_lengths_ang": {"Ge": [2.45, 2.46, 2.52], "species O": [1.87]}, "height_over_the_clean_face's_outermost_heavy_atom_ang": -0.5, "binding_energy_eV": {"r²SCAN": 34.19, "HSE06": 34.22, "PBEsol": 34.18}, "shifts": [{"from": "the substrate's own line", "eV": {"r²SCAN": 0.39, "HSE06": 0.4, "PBEsol": 0.35}, "initial-state_part_in_r²SCAN_eV": 0.21, "final-state_part_in_r²SCAN_eV": 0.18}], "in_r²SCAN": {"bader_charge_without_and_with_the_hole_e": [0.53, 0.32], "correction_for_the_hole's_images_already_included_eV": 2.21}}, {"line": "Ge 3d5/2", "atom": "Ge7", "which_is": "surface Ge bonded to 2 Ge, and to Mo of the species", "atoms_like_it_with_itself": 1, "bond_lengths_ang": {"Ge": [2.47, 2.49], "species Mo": [2.43]}, "height_over_the_clean_face's_outermost_heavy_atom_ang": -0.1, "binding_energy_eV": {"r²SCAN": 33.73, "HSE06": 33.89, "PBEsol": 33.76}, "shifts": [{"from": "the substrate's own line", "eV": {"r²SCAN": -0.07, "HSE06": 0.06, "PBEsol": -0.07}, "initial-state_part_in_r²SCAN_eV": -0.09, "final-state_part_in_r²SCAN_eV": 0.02}], "in_r²SCAN": {"bader_charge_without_and_with_the_hole_e": [-0.07, -0.36], "correction_for_the_hole's_images_already_included_eV": 2.21}}, {"line": "Ge 3d5/2", "atom": "Ge8", "which_is": "surface Ge bonded to 3 Ge, and to Cl of the species", "atoms_like_it_with_itself": 2, "bond_lengths_ang": {"Ge": [2.44, 2.45, 2.49], "species Cl": [2.18]}, "height_over_the_clean_face's_outermost_heavy_atom_ang": -0.5, "binding_energy_eV": {"r²SCAN": 34.32, "HSE06": 34.39, "PBEsol": 34.29}, "shifts": [{"from": "the substrate's own line", "eV": {"r²SCAN": 0.52, "HSE06": 0.57, "PBEsol": 0.46}, "initial-state_part_in_r²SCAN_eV": 0.3, "final-state_part_in_r²SCAN_eV": 0.22}], "in_r²SCAN": {"bader_charge_without_and_with_the_hole_e": [0.45, 0.2], "range_of_the_like_atoms'_initial-state_shifts_from_this_one_eV": [0.0, 0.12], "correction_for_the_hole's_images_already_included_eV": 2.24}}], "agreement_of_the_functionals": {"shifts_whose_sign_they_agree_on": 7, "shifts_whose_sign_they_disagree_on": 0, "other_shifts_within_0.1_eV_of_zero_in_one_or_more": 1, "their_mean_span": "0.19 eV, or 9% of the shifts' mean size"}, "clean_face's_top_atoms'_binding_energies_in_r²SCAN_eV": ["Ge bonded to 3 Ge, 0.0 Å deep: 33.29", "Ge bonded to 4 Ge, 1.6 Å deep: 33.65", "Ge bonded to 3 Ge, 0.8 Å deep: 33.86"], "structure": {"about": "In Å, with z along the outward normal. The atoms with lines are numbered, and the rest of the species and the slab's nearest atoms follow.", "cell_ang": [[11.313, 0.0, 0.0], [0.0, 11.313, 0.0], [0.0, 0.0, 22.0]], "atoms": ["Mo1 0.00 0.00 0.00", "Cl2 4.64 -2.30 0.87", "O3 -0.86 -1.62 0.41", "O4 -0.66 1.55 0.00", "Ge5 0.00 -0.72 -2.44", "Ge6 -0.88 -2.62 -1.16", "Ge7 2.31 0.20 -0.71", "Ge8 3.99 -1.61 -1.10", "Cl 1.46 -4.87 0.99", "Ge 0.94 -4.36 -1.06", "Ge -1.44 0.76 -3.71", "Ge 5.82 -0.51 -2.28", "Ge 1.55 -2.02 -3.82", "Ge 2.85 -3.43 -2.29", "Ge -2.84 -3.72 -2.17", "Ge 2.98 2.03 -2.22", "Ge -2.91 2.12 -2.27", "Ge -2.10 4.24 -1.39", "Ge -1.35 -4.86 -3.79"]}, "run_times": ["the ground state of a slab in VASP, in PBEsol and then r²SCAN, with its answer to a field (77 atoms): 1,413 s on 16 vCPUs (AMD EPYC).", "the ground state of a slab in VASP, in PBEsol and then r²SCAN and then HSE06 (77 atoms): 2,191 s on 16 vCPUs (AMD EPYC).", "a core hole of a slab in VASP, in PBEsol and then r²SCAN, 8 runs (77 atoms): 526 to 759 s each on 16 vCPUs (AMD EPYC, Intel Xeon).", "a core hole of a slab in VASP, in PBEsol and then r²SCAN and then HSE06, 8 runs (77 atoms): 1,786 to 3,062 s each on 16 vCPUs (AMD EPYC, Intel Xeon)."]}